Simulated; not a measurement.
{"formula": "Zn2SnO4", "space_group": "P4_122", "property": "a dopant's or impurity's charge states, levels and formation energy", "of": {"defect": "interstitial Na"}, "series": ["Guests between the atoms in Zn2SnO4 (P4_122)", "Na between the atoms in different crystals"], "results": {"r²SCAN": {"method": {"name": "r²SCAN supercell at one k-point, searched from several starting structures in PBEsol, corrected for its size, and set against HSE06's band edges, with the energies of the states that are stable or nearly so from a larger supercell of 280 atoms", "program": "VASP 6.6.1 for the supercells and the alignment of the band edges, and our DFT code for the host's permittivities, gap in HSE06 and competing phases, with our own scripts for the search, the relaxations and the size correction", "known_error": "As it's run here, against 10 measured levels of interstitials (all in Si or Ge), this method was 0.08 eV off on average, or 7% of the gap (18% at worst), where guessing mid-gap is 27% off. Any that it didn't find in the gap (2) count as at its edge. That passed our mark. The tests of the method as it's run here weren't blind: the calculation, and our rules for which values count, were refined after results on those cases had been seen, though nothing was fitted to them. Formation energies were checked only for 8 interstitial 3d metals in Si, and were 0.43 eV (16%) from measured ones on average, and mostly too low.", "formation_energies": "They are VASP's, all lowered by 0.04 eV, which is our DFT code's difference from it on single points at a charge of +1, each with its own elements. That is because VASP's PAW files here are lighter."}, "values": {"host_band_gap_in_HSE06_eV": 3.27, "stable_charges": [1, 0], "transition_levels": [{"charges": "+1/0", "rests_on": "a hydrogen-like model with r²SCAN's band mass", "above_valence_band_eV": 3.24, "below_conduction_band_eV": 0.03, "kind": "shallow donor"}], "formation_energy_with_fermi_level_at_valence_band_top_eV": {"+1": -0.99, "0": 2.25}, "formation_energy_with_fermi_level_in_mid_gap_eV": 0.64, "growth_for_these_energies": {"favours_the_defect": "most", "chemical_potentials_from_elements_at_0_K_eV": {"Na": -1.57}, "in_equilibrium_with": ["the phases into which the crystal would decompose, in its place", "elemental Sn", "solid SnO₂ from the Materials Project", "solid Na₂SnO₃ from the Materials Project"]}}, "bader_charges": {"method": "Bader's partition of r²SCAN's density in our DFT code, on VASP's structures and spins, in units of e. They are usually much smaller than formal charges.", "by_the_cell's_charge": {"+1": {"guest": 0.85, "nearest_neighbours": [{"element": "Zn", "count": 2, "mean_charge": 1.32, "in_the_perfect_crystal": 1.35}, {"element": "O", "count": 6, "mean_charge": -1.33, "in_the_perfect_crystal": -1.31}]}}}, "second_code": {"method": "Our DFT code repeated the stable states in r²SCAN as single points on VASP's structures and spins, with its own PAW files and its own energies of the elements. It then searched each for a lower electronic state, with the spin free and the atoms held. The structures, the band edges, any change in a larger supercell and any hydrogen-like estimate are taken from the first calculation, so those aren't checked.", "formation_energy_from_the_elements_in_mid_gap": {"VASP_eV": -0.88, "dft_eV": -0.92, "difference_as_percent": -5.1}, "search_by_charge": {"+1": "It found no state more than 0.05 eV lower."}}}, "HSE06": {"method": {"name": "HSE06 supercell at one k-point, with the atoms relaxed from where r²SCAN left them after a search in PBEsol, and corrected for its size, with r²SCAN's changes of energy in a larger supercell of 280 atoms", "program": "Our DFT code, after the semilocal runs in VASP 6.6.1, with our own scripts for the search, the relaxations and the size correction", "known_error": "As it's run here, against 9 measured levels of interstitials (all in Si or Ge), this method was 0.13 eV off on average, or 12% of the gap (28% at worst), where guessing mid-gap is 26% off. Any that it didn't find in the gap (2) count as at its edge. That missed our pass mark, since it lacked over a fifth of the levels. It gave no value for 1 more. The tests of the method as it's run here weren't blind: the calculation, and our rules for which values count, were refined after results on those cases had been seen, though nothing was fitted to them."}, "values": {"host_band_gap_eV": 3.31, "stable_charges": [1, 0], "transition_levels": [{"charges": "+1/0", "rests_on": "a hydrogen-like model with r²SCAN's band mass", "above_valence_band_eV": 3.28, "below_conduction_band_eV": 0.03, "kind": "shallow donor"}]}}, "DD-RSH-CAM": {"method": {"name": "DD-RSH-CAM supercell at one k-point, with the atoms relaxed from where r²SCAN left them after a search in PBEsol, and corrected for its size, with r²SCAN's changes of energy in a larger supercell of 280 atoms", "program": "Our DFT code, after the semilocal runs in VASP 6.6.1, with our own scripts for the search, the relaxations and the size correction", "known_error": "As it's run here, against 9 measured levels of interstitials (all in Si or Ge), this method was 0.23 eV off on average, or 20% of the gap (54% at worst), and mostly too high, where guessing mid-gap is 26% off. Any that it didn't find in the gap (2) count as at its edge. That missed our pass mark, since it lacked over a fifth of the levels. It gave no value for 1 more. The tests of the method as it's run here weren't blind: the calculation, and our rules for which values count, were refined after results on those cases had been seen, though nothing was fitted to them."}, "values": {"host_band_gap_eV": 4.78, "stable_charges": [1, 0], "transition_levels": [{"charges": "+1/0", "rests_on": "a hydrogen-like model with r²SCAN's band mass", "above_valence_band_eV": 4.75, "below_conduction_band_eV": 0.03, "kind": "shallow donor"}]}}}, "agreement": "The functionals r²SCAN, HSE06 and DD-RSH-CAM agree that this defect can turn positive (a donor level), and that it is stable at a charge of +1 and 0. A level counts here however deep it is, and needn't dope the crystal. The one level that can be compared is (+1/0): r²SCAN, HSE06 and DD-RSH-CAM make it shallow by the same hydrogen-like model, and differ by under 1% of the gap. These results aren't independent: the hybrids start from r²SCAN's structures and spins, or from each other's, and try no other charge, and r²SCAN takes HSE06's band edges.", "formation_energy_from_the_elements_in_mid_gap": {"about": "The guest comes from its element at 0 K, and any atom that it replaces returns to its own, so no compound limits their chemical potentials. The Fermi level is in the middle of HSE06's gap, and each method has its own lowest charge there. The elements have r²SCAN's structures and magnetic orders in each method, but for weak moments and moves worth under 0.05 eV, and any change that r²SCAN found in a larger supercell is added in each. Unless it's noted otherwise, the r²SCAN and rev-vdW-DF2 values are VASP's, shifted by our DFT code's difference from it on single points in r²SCAN. The HSE06 value comes from the same code and supercells as its levels, with no dispersion forces. The rev-vdW-DF2 value comes from single points in VASP on r²SCAN's structures and spins, at each charge within 0.5 eV of the lowest in r²SCAN. HSE06's and rev-vdW-DF2's formation energies haven't been checked against measurements.", "r²SCAN": {"program": "VASP, shifted towards our DFT code", "charge": 1, "energy_eV": -0.92}, "HSE06": {"program": "our DFT code", "charge": 1, "energy_eV": -0.63, "by_charge_with_fermi_level_at_valence_band_top_eV": {"+1": -2.28}}, "rev-vdW-DF2": {"program": "VASP, shifted towards our DFT code", "charge": 1, "energy_eV": -0.6}, "agreement": {"on_the_sign": "they agree", "spread_eV": 0.32, "spread_as_percent_of_the_mean_size": 45}}, "explaining_quantities": {"about": "These are for the first supercell, and the charges that came out stable, except those whose energy is only an estimate. Each functional relaxes from the last one's structure, and stops once it's predicted to gain under 8 meV more (16 in r²SCAN, after its first step), so distances may be a few hundredths of an Å off its own minimum, or still the last one's. One k-point can split bonds that should be equal, by as much as 6% for a soft centre in a narrow gap, and so a splitting of that size doesn't show a real distortion. A guest's move off its site may be false too. Orbitals are Kohn–Sham ones at the supercell's one k-point, which misses the band edges, and count from that functional's own valence-band top with no correction for the cell's charge, so they aren't transition levels. The nearest atoms needn't all be bonded.", "host_band_edges_on_r²SCAN's_structure_with_the_mean_potentials_aligned": {"r²SCAN": {"valence_band_top_eV": 0.0, "conduction_band_bottom_eV": 2.01}, "HSE06": {"valence_band_top_eV": -0.96, "conduction_band_bottom_eV": 2.31}}, "host_static_permittivity_in_r²SCAN_principal_values": [10.9, 10.9, 10.9], "r²SCAN": {"moments_and_shares": "within VASP's atomic spheres", "by_charge": {"+1": {"nearest_atoms_Å": {"O": [2.12, 2.16, 2.21, 2.34, 2.34, 2.48], "Zn": [2.45, 2.52]}, "largest_move_of_a_host_atom_Å": 1.34, "the_cell's_moment_μB": 0, "highest_filled_orbital": {"eV": 0.1, "percent_on_the_guest": 0}, "lowest_empty_orbital": {"eV": 2.72, "percent_on_the_guest": 0}}}}, "HSE06": {"moments_and_shares": "Hirshfeld's and Voronoi's, in our DFT code", "by_charge": {"+1": {"nearest_atoms_Å": {"O": [2.11, 2.16, 2.21, 2.34, 2.34, 2.49], "Zn": [2.46, 2.52]}, "largest_move_of_a_host_atom_Å": 1.33, "the_cell's_moment_μB": 0, "highest_filled_orbital": {"eV": 0.07, "percent_on_the_guest": 0}, "lowest_empty_orbital": {"eV": 4.02, "percent_on_the_guest": 0}}}}, "DD-RSH-CAM": {"moments_and_shares": "Hirshfeld's and Voronoi's, in our DFT code", "by_charge": {"+1": {"nearest_atoms_Å": {"O": [2.11, 2.16, 2.22, 2.34, 2.35, 2.49], "Zn": [2.45, 2.51]}, "largest_move_of_a_host_atom_Å": 1.32, "the_cell's_moment_μB": 0, "highest_filled_orbital": {"eV": 0.06, "percent_on_the_guest": 0}, "lowest_empty_orbital": {"eV": 5.52, "percent_on_the_guest": 0}}}}}, "structure": {"host": {"relaxed_in": "r²SCAN", "relaxed_by": "our DFT code", "cell": {"a": 6.133, "c": 8.615}, "sites": [["Zn", "4a", 0, 0.225, 0], ["Zn", "4c", 0.2538, 0.2538, 0.375], ["Sn", "4b", 0.5, 0.2339, 0], ["O", "8d", 0.0103, 0.2554, 0.7561], ["O", "8d", 0.2574, 0.4776, 0.9901]], "starting_structure": "a calculated one from the Alexandria database"}, "defect_in_r²SCAN": {"supercell_vectors_Å": [[6.133, 6.133, -8.615], [6.133, -6.133, -8.615], [-6.133, 6.133, -8.615]], "the_16_nearest_atoms_from_the_guest_by_charge_Å": {"+1": [["O", 1.19, -1.72, 0.29], ["O", 1.16, 1.82, -0.02], ["O", -0.49, 0.13, -2.15], ["O", -1.8, -1.49, 0.07], ["O", -0.23, 0.07, 2.32], ["Zn", -2.05, 0.14, 1.33], ["O", -1.8, 1.7, 0.1], ["Zn", 1.32, 1.1, -1.84], ["Sn", 1.3, -1.47, 2.32], ["Sn", -0.34, -3.09, 0.16], ["Zn", 1.34, 1.67, 2.31], ["Sn", -1.98, -1.41, -2.02], ["Sn", -0.37, 3.17, 0.13], ["Zn", -2.06, 1.68, -2.05], ["O", 2.61, 0.1, 2.32], ["O", -0.5, -2.89, -1.91]]}}}, "notes": {"on all the methods": ["Charges from +1 to −1 were calculated, in a supercell of 112 atoms whose images lie 12.2 Å apart. There, at one mean-value k-point, away from Γ, VASP relaxed 31 defect structures with PBEsol, and then, with r²SCAN, the best at each charge that the defect held. A relaxation stops, often at its first step in the second functional, once it is predicted to gain under 4 meV more in the first or 8 meV in the second (16 after its first step), and that gain is counted. One that runs out of steps may have up to 50 meV left. The size correction (after Kumagai and Oba) uses a static permittivity of 10.9. Of the structures in PBEsol, 12 began from random places, at a charge of +1. Where PBEsol left other forms near the best there, the lowest few were relaxed in r²SCAN too. That stage found no clearly lower state that is counted. Since the first supercell's size can decide between close structures, one more of them, at a charge of +1, was relaxed in r²SCAN in a larger one too. No clearly lower state came of that.", "Only its likeliest places and some random ones were calculated, so a lower one may have been missed.", "A guest that takes a host atom's site, and leaves that atom between the others, can count as this defect too, but the search often misses such forms. The values aren't compared with those of the two as separate defects, which may cost less.", "Only the nearest neighbours are listed, so longer bonds may be left out.", "Every value leaves out spin–orbit coupling, which in r²SCAN hardly changes the host's gap.", "The host was relaxed with its symmetry kept. On a coarser k-mesh that both codes took, VASP's gap with the supercell's PAW files differs from our DFT code's in HSE06 by −0.052 eV (−1.6%), and in DD-RSH-CAM by −0.070 eV (−1.5%). The conduction-band bottom is set by our DFT code's gap, so depths below it from VASP's cells would change by as much against VASP's own.", "DD-RSH-CAM's share of exact exchange comes from the electronic permittivity in r²SCAN, and wasn't made self-consistent. Fitted to the screening in the random-phase approximation on r²SCAN's bands, its inverse range is 1.46 Å⁻¹.", "The search can still miss a lower structure. In 91 settled defects of a random sample, twelve further random starting structures at each charge that they held lowered the least energy at some Fermi level by over 0.1 eV in 11, in r²SCAN's first supercell. The median of those falls was 0.4 eV (17% of the gap), and the largest 1.9 eV. Counting unstable charges too, 27 of 424 states fell by over 0.1 eV. This record's values include no such further random structures.", "To scale any error here, 0.1 eV is 3.1% of this crystal's gap in HSE06. The tests and other runs of ours that the methods' notes cite mostly used earlier builds of the programs."], "on r²SCAN": ["Aligned by the mean electrostatic potential, HSE06's valence-band top lies 0.96 eV below r²SCAN's, and its conduction-band bottom 0.30 eV above r²SCAN's, whose gap is 2.01 eV with the supercell's settings. Unless it is said below, a deep level stays put while those edges move, so its depth changes by that edge's shift.", "With r²SCAN, VASP also relaxed the states that are stable or nearly so in a larger supercell, of 280 atoms whose images lie 16.2 Å apart, and corrected them likewise. That changed their energies by 0.00 eV at +1. The results include those changes, while the structures are the first cell's. Any other charge takes the change of the nearest one that was repeated. Counting from the valence-band top, the first cell alone gave (+1/0) shallow, about 0.028 eV from the conduction-band bottom by a hydrogen-like model.", "The level (+1/0) is shallow: no deeper state of its electron was found by a search that began in PBEsol, and a hydrogen-like model with a calculated band mass of 0.25 free-electron masses binds it by roughly 0.028 eV.", "At a charge of +1, it has 6 O at 2.12 to 2.48 Å and 2 Zn at 2.45 to 2.52 Å, and one Zn atom has moved 1.3 Å away from it.", "These energies put the crystal 7 meV per atom above its competing phases of other formulas, which is within the functional's error, so it is taken as level with them, which narrows the chemical potentials' range or fixes them. From its element at 0 K, whatever else that would form, it costs 1.57 eV less.", "O₂ is taken as no richer than at 1000 K and 1 bar, and all else is at 0 K. With the Fermi level less than 0.99 eV above the valence-band top its energy is below zero, so it would form until it had pushed the Fermi level back.", "HSE06 often makes so wide a gap too narrow, by a few tenths of an eV or, in the widest, by over 2 eV, so levels may lie further from one edge or both than is given, and one just inside the true gap may be missed. The edges' error also passes into the formation energies of charged states, and of those with a shallow or localised carrier.", "The chemical potentials rest on energies at 0 K in r²SCAN, by our DFT code, of the elements, the host and any competing phases, each relaxed within its symmetry and searched for lower magnetic states in small cells. Those phases were picked from lists of known and predicted crystals by earlier calculations and learned potentials' estimates, so one may have been missed. Unmeasured cells that seem to be only the host with a little of the guest weren't counted.", "The potentials depend on a compound of which our lists have no measured structure. If it isn't really so stable, the defect would usually cost less."], "on HSE06": ["Our DFT code then relaxed the perfect cell and two of the defect's structures in HSE06, on the same lattice. The perfect cell's atoms moved by up to 0.02 Å, which gained 0.12 eV, and the defect's structures were given the same moves beforehand. The valence-band top and the gap of 3.31 eV are HSE06's by our DFT code for the crystal's own cell, whose atoms were relaxed likewise, but on a k-mesh and with its symmetry kept. That widened the gap by 0.04 eV.", "At each structure's end our DFT code searched for a lower electronic state, with the net spin free. The atoms were held in that search, so it can miss a state that is lower only once they have moved. For the states that count it found none more than 0.03 eV lower.", "With r²SCAN, VASP also relaxed the states that are stable or nearly so in a larger supercell, of 280 atoms whose images lie 16.2 Å apart, and corrected them likewise. That changed their energies by 0.00 eV at +1. HSE06 wasn't run in that cell, and its energies at those charges are given the same changes. Any other charge takes the change of the nearest one that was repeated.", "As the Fermi level rises through the gap, the defect's charge goes from +1 to 0. (+1/0) is shallow: no deeper state of its electron was found, and a hydrogen-like model with a calculated band mass of 0.25 free-electron masses binds it by roughly 0.028 eV. No negative state was found to be stable in the gap.", "Counting from the valence-band top, the study from r²SCAN's energies, in HSE06's gap of 3.27 eV on r²SCAN's structure, has (+1/0) shallow, about 0.028 eV from the conduction-band bottom by a hydrogen-like model.", "At a charge of +1, it has 6 O at 2.11 to 2.49 Å and 2 Zn at 2.46 to 2.52 Å, and one Zn atom has moved 1.3 Å away from it.", "In HSE06 some of the charge is in a band at a charge of 0, so that state is left out.", "The defect's own relaxation in HSE06 gained 0.02 eV at +1.", "These further numbers aren't settled. A state at a charge of 0 isn't counted, since some of the charge is in a band. If it is counted, then by HSE06's own states, at +1 and 0, (+1/0) lies 0.51 eV inside the conduction band. The energy of so spread an electron depends on the cell. At its one k-point, the perfect crystal's lowest empty level lies 0.71 eV above the conduction-band bottom, and the electron gains up to 0.10 eV by exchange with itself.", "A shallow level's depth isn't the hybrid's own, since the model takes the mass and permittivity that the study in r²SCAN used. HSE06 often makes so wide a gap too narrow, by a few tenths of an eV or, in the widest, by over 2 eV, so levels may lie further from one edge or both than is given, and one just inside the true gap may be missed."], "on DD-RSH-CAM": ["Our DFT code then relaxed the perfect cell and two of the defect's structures in DD-RSH-CAM, on the same lattice. The perfect cell's atoms moved by up to 0.04 Å, which gained 0.54 eV, and the defect's structures were given the same moves beforehand. The valence-band top and the gap of 4.78 eV are DD-RSH-CAM's by our DFT code for the crystal's own cell, whose atoms were relaxed likewise, but on a k-mesh and with its symmetry kept. That widened the gap by 0.08 eV. DD-RSH-CAM's share of exact exchange falls from 100% at short range to 24% at long range, which is the inverse of the crystal's electronic permittivity, and is half way between at 0.3 Å.", "At each structure's end our DFT code searched for a lower electronic state, with the net spin free. The atoms were held in that search, so it can miss a state that is lower only once they have moved. For the states that count it found none more than 0.03 eV lower.", "With r²SCAN, VASP also relaxed the states that are stable or nearly so in a larger supercell, of 280 atoms whose images lie 16.2 Å apart, and corrected them likewise. That changed their energies by 0.00 eV at +1. DD-RSH-CAM wasn't run in that cell, and its energies at those charges are given the same changes. Any other charge takes the change of the nearest one that was repeated.", "As the Fermi level rises through the gap, the defect's charge goes from +1 to 0. (+1/0) is shallow: no deeper state of its electron was found, and a hydrogen-like model with a calculated band mass of 0.25 free-electron masses binds it by roughly 0.028 eV. No negative state was found to be stable in the gap.", "Counting from the valence-band top, the study from r²SCAN's energies, in HSE06's gap of 3.3 eV, has (+1/0) shallow, about 0.028 eV from the conduction-band bottom by a hydrogen-like model.", "At a charge of +1, it has 6 O at 2.11 to 2.49 Å and 2 Zn at 2.45 to 2.51 Å, and one Zn atom has moved 1.3 Å away from it.", "In DD-RSH-CAM some of the charge is in a band at a charge of 0, so that state is left out.", "The defect's own relaxation in DD-RSH-CAM gained 0.04 eV at +1.", "These further numbers aren't settled. A state at a charge of 0 isn't counted, since some of the charge is in a band. If it is counted, then by DD-RSH-CAM's own states, at +1 and 0, (+1/0) lies 0.30 eV inside the conduction band. The energy of so spread an electron depends on the cell. At its one k-point, the perfect crystal's lowest empty level lies 0.74 eV above the conduction-band bottom, and the electron gains up to 0.40 eV by exchange with itself.", "A shallow level's depth isn't the hybrid's own, since the model takes the mass and permittivity that the study in r²SCAN used. In our tests on oxides of Zn, Cd or main-group metals, DD-RSH-CAM's gap was usually wider than the measured one, in nine of them by 0.7 eV on average. So this gap may be too wide, and levels may lie nearer one edge or both than is given."]}, "run_times": ["HSE06 single point, with a search for lower states, in our DFT code (112 atoms): 258 s on 16 vCPUs (AMD EPYC).", "HSE06 relaxation, with a search for lower states, in our DFT code, 3 runs (112 to 113 atoms): 504 to 789 s each on 16 vCPUs (AMD EPYC).", "HSE06 band edges of the host in our DFT code (28 atoms): 30 s on 16 vCPUs (AMD EPYC).", "HSE06 relaxation of the host's own cell in our DFT code (28 atoms): 87 s on 8 vCPUs (AMD EPYC).", "HSE06 band edges of the host in our DFT code (28 atoms): 61 s on 8 vCPUs (AMD EPYC).", "DD-RSH-CAM single point, with a search for lower states, in our DFT code (112 atoms): 392 s on 16 vCPUs (AMD EPYC).", "DD-RSH-CAM relaxation, with a search for lower states, in our DFT code, 3 runs (112 to 113 atoms): 627 to 1,188 s each on 16 vCPUs (AMD EPYC).", "DD-RSH-CAM band edges of the host in our DFT code (28 atoms): 41 s on 16 vCPUs (AMD EPYC).", "DD-RSH-CAM relaxation of the host's own cell in our DFT code (28 atoms): 169 s on 8 vCPUs (Intel Xeon).", "DD-RSH-CAM band edges of the host in our DFT code (28 atoms): 123 s on 8 vCPUs (AMD EPYC).", "HSE06 single point of a reference in our DFT code (1 atoms): 18 s on 8 vCPUs (AMD EPYC).", "r²SCAN single point, with a search for lower states, in our DFT code, 2 runs (112 to 113 atoms): 33 to 201 s each on 16 vCPUs (AMD EPYC, Intel Xeon).", "r²SCAN single point of a reference in our DFT code (1 atoms): 4 s on 8 vCPUs (AMD EPYC)."]}